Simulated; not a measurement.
{"formula": "Cu(C8H5O3)2·4H2O", "space_group": "P-1", "property": "a calculation that gave no result", "of": {"calculation": "magnetocrystalline anisotropy", "settings": {"functional": "r2SCAN", "self-consistent": false}}, "method": {"name": "magnetocrystalline anisotropy, for the crystal as relaxed in r²SCAN+rVV10", "program": "dft"}, "notes": ["The remaining notes are on the crystal's structure and ground state.", "r²SCAN binds monovalent Cu in oxides too weakly against divalent Cu and the metal, by about 0.1 eV for each Cu atom in our test against measurement. So it makes Cu₂O unstable against CuO and Cu, though the real one is stable.", "Without a U, the gap in r²SCAN+rVV10 of a compound with moments on an open d shell can be several times too narrow.", "r²SCAN+rVV10 can choose the wrong magnetic order, or give one to a crystal that really has none."], "caution": "The crystal's structure or ground state is in some doubt; see the notes after the results.", "structure": {"cell": {"a": 6.994, "b": 7.291, "c": 9.723, "alpha": 69.09, "beta": 83.21, "gamma": 61.45}, "sites": [["Cu", "1a", 0, 0, 0], ["H", "2i", 0.1902, 0.4924, 0.4393], ["H", "2i", 0.2146, 0.189, 0.1284], ["H", "2i", 0.228, 0.1521, 0.6459], ["H", "2i", 0.2667, 0.8433, 0.3341], ["H", "2i", 0.2765, 0.7852, 0.7365], ["H", "2i", 0.27, 0.4061, 0.9297], ["H", "2i", 0.3051, 0.0935, 0.9098], ["H", "2i", 0.3405, 0.4067, 0.7691], ["H", "2i", 0.4094, 0.8468, 0.0258], ["C", "2i", 0.1576, 0.572, 0.1469], ["C", "2i", 0.2007, 0.3609, 0.2715], ["C", "2i", 0.2051, 0.3511, 0.4171], ["C", "2i", 0.224, 0.1772, 0.2416], ["C", "2i", 0.2285, 0.1603, 0.5322], ["C", "2i", 0.2504, 0.9859, 0.3558], ["C", "2i", 0.2516, 0.9778, 0.5019], ["C", "2i", 0.2785, 0.7777, 0.6245], ["O", "2i", 0.1088, 0.7425, 0.1814], ["O", "2i", 0.1601, 0.5824, 0.0157], ["O", "2i", 0.2914, 0.9544, 0.9472], ["O", "2i", 0.3033, 0.6089, 0.6079], ["O", "2i", 0.3527, 0.3063, 0.8719]], "relaxed_in": "r²SCAN+rVV10", "starting_structure": "a measured one from the Crystallography Open Database"}, "ground_state": {"method": "r²SCAN+rVV10", "program": "dft", "energy_above_hull_meV_per_atom": 171, "magnetic_order": "ferromagnetic", "kind_of_order_is_decided_in_this_method": false}, "notes_on_the_results": {"notes": ["The anisotropy is not settled, since second variation couldn't be solved, and self-consistent runs alone aren't made for an order of so low a symmetry. The finest k-mesh has 32 points, with a smearing of 0.05 eV.", "The remaining notes are on the crystal's structure and ground state.", "Its volume ends 8% smaller than in the measured structure from which it began. The calculation leaves out thermal and zero-point expansion.", "The magnetic order is undecided, since the lowest states are too close to rank with confidence."]}, "run_times": {"this_calculation": ["r²SCAN single point with force-theorem magnetic anisotropy, stopped by an error (45 atoms, 32 k-points, spin-polarised): 69 s on 16 vCPUs (AMD EPYC).", "r²SCAN single point (45 atoms, 32 k-points, spin-polarised): 31 s on 16 vCPUs (AMD EPYC).", "pymatgen, Ewald sums of magnetic dipoles: 1 s on 4 vCPUs (AMD EPYC).", "Together these used 27 vCPU-minutes."]}}